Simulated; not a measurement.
{"fragment": "Ti", "formula": "Ti", "face": "C49-TiSi₂(021)", "about": "Part of a network of reactions for the thermal atomic layer deposition of TiSi2 on itself. The slab was cut from the crystal at rev-vdW-DF2's lattice (a = 3.537, b = 13.585, c = 3.572 Å), and is 8.6 Å thick, with its lowest 56% of atoms held and Si outermost. In rev-vdW-DF2 it had the lowest surface energy, by only 0.1%, of 34 endings of 9 low-index faces that aren't polar, each in its smallest cell, at chemical potentials midway between those of the film's equilibria with its two neighbouring solids. In rev-vdW-DF2's tests of this slab with Cl, CO and an adatom, a finer k-mesh than the energies' moved an energy of adsorption by up to 0.010 eV (0.7%), a wider cell (where the site was the same) by 0.01 eV (0.8%), and more held layers by 0.04 eV (3.3%), where the percentages are of those energies' mean size. By rev-vdW-DF2's static energies this ending would take up more Si even at the film's Si-poor limit, so a lone fragment here binds to a face that would probably be partly covered. The solid TiSi2 of a cycle's reactions is the usual form, against which this one's static energy is -0.015 eV an atom in rev-vdW-DF2. The film is taken to be this form of the crystal, though it may grow in another, or be amorphous.", "method": "Plane-wave PAW DFT. rev-vdW-DF2 made the structures and vibrations, from starts that learned potentials proposed, and r²SCAN+rVV10, optB88-vdW and RPBE are single points on those structures. optB88-vdW is close kin to rev-vdW-DF2, so their agreement shows little, and RPBE has no dispersion, so it binds large fragments too weakly. A star marks what is adsorbed. Each fragment is alone in its cell on a clean face, where a film that grows is crowded and rough. Energies are electronic, with no zero-point energy unless they say so. The slab is Ti30Si60, with its lowest 50 atoms held, in a cell of 1.36 nm² by 22.5 Å, with a dipole correction. Its k-mesh is 2×2 shifted for structures and 3×3 for energies, which are extrapolated from a Gaussian smearing of 0.2 eV. Each energy had a search for lower electronic states. rev-vdW-DF2's also tested for a magnet, and the other methods have spin only where it found one. Free molecules and solids were relaxed in rev-vdW-DF2 too, in cells and meshes of their own, and each method has one cutoff for them and the slab. Atoms count as bonded within 1.22 times the sum of their covalent radii plus 0.1 Å, and hollows of different stacking aren't told apart. Wavenumbers are with the slab held still, so by the reduced mass the stretch of a bond to one of its atoms is too low, by up to about half where that atom is much the lighter.", "search": "The learned potential PET-MAD relaxed 32 starts, which were made by docking it at random sites. Another learned potential relaxed 48 more starts. DFT relaxed 2 of the proposed structures.", "known_errors": ["Against 9 binding energies of H, O and small molecules on Ru, Rh and Ir, derived from measurements, the mean absolute error was 0.33 eV (29% of the mean size) in rev-vdW-DF2, 0.49 (43%) in r²SCAN+rVV10, 0.33 (29%) in optB88-vdW and 0.29 (25%) in RPBE. In rev-vdW-DF2, all of them were too strong. RPBE's error is mostly that of NH₃ and two alkanes, which it binds too weakly or not at all. In rev-vdW-DF2, 7 differences between them of over 0.2 eV (0.61 on average) were 25% off, and 100% had the right sign. So rev-vdW-DF2 missed our pass mark (0.2 eV and 25%, with differences under 50% off and 85% right in sign). Trends between faces are barely tested. No measured case had a halogen, a precursor or a large ligand, or was on Mo or a compound.", "A random 75 early fragments were searched again, about three times as hard and from another seed. In rev-vdW-DF2 that found a state over 0.1 eV lower (3% of a mean formation energy) in 6 of them, by at most 0.8 eV. The larger ones among them had had about 50 to 65 starts on PET-MAD, where later ones have 112."], "formation_energy_eV": {"reaction": "Ti(solid) → Ti*", "rev-vdW-DF2": -0.47, "r²SCAN+rVV10": -0.6, "optB88-vdW": -0.43, "RPBE": -0.49, "range": "0.17 eV, 34% of their mean size (0.17 eV without RPBE)", "signs": "agree"}, "in_rev-vdW-DF2": {"bonded": "Ti to 4 Si and 2 Ti", "bonds_to_the_slab_Å": {"Ti1–Si(s)": [2.47, 2.47, 2.52, 2.8], "Ti1–Ti(s)": [2.76, 2.76]}, "bader_charge_e": 0.95, "work_function_eV": {"clean": 4.95, "with_it": 4.55}, "d_band_centre_of_the_bonded_atoms_when_clean_eV": 1.01, "largest_move_of_a_slab_atom_Å": 0.19, "wavenumbers_cm-1": "180 233 237", "poses_and_their_eV_above_it_on_the_structures_mesh": [["Ti to 4 Si and 2 Ti", 0.0], ["Ti to 4 Si and 1 Ti", 0.48]], "structure_Å": "Ti1 0.00 0.00 0.52; Si(s) -0.35 -0.41 -1.94; Ti(s) -0.55 2.15 -1.11; Ti(s) 2.21 -0.24 -1.11; Si(s) -2.34 0.19 -0.24; Si(s) 0.52 -2.29 -0.24; Si(s) 1.81 2.09 0.09"}, "run_times": ["a search for a fragment's poses with the learned potential PET-MAD (91 atoms): 113 s on 16 vCPUs (Intel Xeon).", "relaxations with a learned potential, and not DFT (91 atoms): 7 s on one shared H100.", "rev-vdW-DF2 relaxation of a slab, 3 runs (90 to 91 atoms): 52 to 553 s each on 16 vCPUs (AMD EPYC, Intel Xeon).", "rev-vdW-DF2 single point on a slab, with a search for lower electronic states, 3 runs (90 to 91 atoms): 19 to 562 s each on 16 vCPUs (AMD EPYC).", "r²SCAN+rVV10 single point on a slab, with a search for lower electronic states, 2 runs (90 to 91 atoms): 114 to 239 s each on 16 vCPUs (AMD EPYC, Intel Xeon).", "optB88-vdW single point on a slab, with a search for lower electronic states, 2 runs (90 to 91 atoms): 46 to 51 s each on 16 vCPUs (AMD EPYC).", "RPBE single point on a slab, with a search for lower electronic states, 2 runs (90 to 91 atoms): 59 to 113 s each on 16 vCPUs (Intel Xeon).", "rev-vdW-DF2 force constants of an adsorbate by finite differences in the DFT code (91 atoms): 152 s on 16 vCPUs (AMD EPYC)."]}